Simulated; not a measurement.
{"formula": "BiNbO4", "space_group": "I4_1/a", "property": "relaxed structure and formation energy", "method": {"name": "r²SCAN", "program": "dft", "known_error": "On oxides and halides in our tests, it missed measured formation enthalpies by 0.07 eV per atom and volumes by 1% on average. Its competing phases and elements may have used any of our builds. Put on one zero, their energies agreed within 0.13 meV per atom in nine of ten, but about one magnetic run in fifty ended in another state."}, "notes": ["A learned potential took the relaxation's first steps, and DFT finished it. No distortion of lower symmetry was looked for, except any that an order of spins or orbitals brings, so the crystal may be unstable against one.", "The values with spin–orbit coupling rest on a further run, with no atom moved. All the others leave it out. In our tests on four compounds of Pb, formation energies lay 0.12 eV per atom below measured enthalpies on average without the coupling, and 0.03 below with it.", "The hull is built from a list of measured and predicted phases of these elements, in the same method. Most of those were relaxed by a learned potential and then loosely by DFT, which in a few left the potential's cell as it was.", "In our tests the cohesive energies of 22 transition metals missed by 0.4 eV per atom on average, and a compound carries its elements' errors in proportion.", "Without spin–orbit coupling, which lowers free atoms of Tl, Pb, Bi and Po, the cohesive energy is too high.", "The formation energy is relative to rhombohedral Bi, bcc Nb and O₂ molecules.", "With spin–orbit coupling a gap in r²SCAN is usually too narrow, so it needn't be nearer the real one than the gap without."], "caution": "Some of these results are doubtful; see the notes after them.", "structure": {"origin_choice": 2, "cell": {"a": 5.322, "c": 11.342}, "sites": [["Bi", "4a", 0, 0.25, 0.125], ["Nb", "4b", 0, 0.25, 0.625], ["O", "16f", 0.1703, 0.0058, 0.7129]], "relaxed_in": "r²SCAN", "before_relaxation": {"source": "a calculated one from the Open Quantum Materials Database", "space_group": "I4_1/a", "origin_choice": 2, "cell": {"a": 5.281, "c": 11.392}, "sites": [["Bi", "4a", 0, 0.25, 0.125], ["Nb", "4b", 0, 0.25, 0.625], ["O", "16f", 0.1746, 0.0047, 0.7151]]}}, "values": {"formation_energy_eV_per_atom": -2.279, "energy_above_hull_meV_per_atom": 25, "cohesive_energy_eV_per_atom": 5.63, "band_gap_eV": 3.24, "gap_is_direct": false, "least_direct_gap_eV": 3.45, "density_g_per_cm3": 7.56, "volume_Å3_per_atom": 13.39, "magnetic_order": "none", "formation_energy_with_spin_orbit_eV_per_atom": -2.185, "band_gap_with_spin_orbit_eV": 2.96, "least_direct_gap_with_spin_orbit_eV": 3.16, "dimensions_of_bonding": 3, "is_polar": false, "nearest_neighbours_Å": {"Nb–O": 1.87, "Bi–O": 2.43}, "neighbours": {"Bi": "8 O (4 at 2.43 and 4 at 2.46 Å) [BiO₈ triangular dodecahedron]", "Nb": "4 O at 1.87 Å [NbO₄ tetrahedron, angles 106 to 116°]", "O": "1 Nb at 1.87 Å and 2 Bi at 2.43 and 2.46 Å"}, "shortest_distances_of_other_pairs_Å": {"Bi–Nb": 3.76, "Bi–Bi": 3.89, "Nb–Nb": 3.89}, "lowest_mixture_of_other_formulas": [{"formula": "Bi4Nb2O11", "space_group": "P-1", "share_of_atoms": 0.708, "formation_energy_eV_per_atom": -2.01, "structure_is_by_analogy": true}, {"formula": "Nb2O5", "space_group": "C2/c", "share_of_atoms": 0.292, "formation_energy_eV_per_atom": -2.889, "structure_is_from": "the Materials Project"}], "energy_above_that_mixture_meV_per_atom": -13}, "measured": ["Measured on BiNbO4 (phase not stated): band gap 3.5 eV.", "Measured on BiNbO4 (P-1): band gap 3.36 eV (powder, diffuse reflectance).", "Measured on BiNbO4 (phase not stated): band gap 2.6 eV.", "Measured on BiNbO4 (phase not stated): density 7.297 g/cm³ (from XRD lattice parameters).", "Measured on NbBiO4 (P-1): volume 13.55 Å³/atom (diffraction)."], "notes_on_the_results": {"notes": ["In a separate calculation of its elastic constants at 0 K, a strain lowered the structure's energy, so it came out mechanically unstable. These values are for it undistorted.", "Through its 8 O, Bi shares edges with 4 Bi, and corners with 8 Nb. Through its 4 O, Nb shares corners with 8 Bi.", "The crystal lies 25 meV per atom above another structure of this formula, a measured one (COD 1532718) in space group Pnna. That structure has a formation energy of −2.304 eV per atom and 14.0 Å³ per atom, and is listed with 24 atoms in its primitive cell. On its own mesh of k-points, that structure's gap is 3.5 eV in r²SCAN.", "The relaxed crystal is itself among the listed phases, one built by analogy with a form of BiVO₄.", "No moments survive from a start with parallel spins.", "The band gap is indirect, from a point near k = (0.43, 0.4, 0.05) to a point near k = (0.52, 0.1, 0). The least direct gap lies at a point near k = (0.49, 0.22, 0). Here k is in the reciprocal axes of the conventional cell.", "Without spin–orbit coupling, a wide gap in r²SCAN of an oxide of Bi is typically within about 10% of the measured edge of absorption."]}, "run_times": {"relaxation_and_ground_state": ["The learned potential PET-MAD, first guess at the structure, which DFT may not use (12 atoms): 10 s on 4 vCPUs (Intel Xeon).", "r²SCAN single point, 3 runs (12 atoms): from 6 s (36 k-points) to 11 s (245 k-points) on 4 vCPUs (AMD EPYC), summing to 27 s.", "r²SCAN relaxation (12 atoms, 75 k-points, 5 steps): 13 s on 4 vCPUs (AMD EPYC).", "r²SCAN single point with band energies, 3 runs (12 atoms, 75 k-points): from 9 s (bands at 49 k-points) to 15 s (bands at 60 k-points) on 4 vCPUs (AMD EPYC), summing to 37 s.", "r²SCAN+SOC single point with band energies, 2 runs (12 atoms, 36 k-points): 8 s (with a search for the band edges over many further k-points) and 9 s (bands at 13 k-points) on 16 vCPUs (AMD EPYC).", "Together these used 10 vCPU-minutes."]}}